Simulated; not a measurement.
{"formula": "C9H8BrIOSe", "space_group": "P2_1", "property": "spin–orbit splittings at the band edges", "method": {"name": "r²SCAN with spin–orbit coupling", "program": "dft", "known_error": "In our tests on 11 semiconductors with no atom heavier than tellurium, r²SCAN's split-off energies were typically 5% under the measured ones (in Carrier and Wei, arXiv:cond-mat/0403409), while its gaps are usually too narrow, and its spin splittings have had only one test against measurement (Sakano et al., arXiv:1205.3005)."}, "notes": ["The bands, and so the gap, were made self-consistent with spin–orbit coupling, with no atom moved.", "Coordinates of k are in the reciprocal axes of the conventional cell.", "The remaining notes are on the crystal's structure and ground state.", "In a crystal of molecules, the gap in r²SCAN+rVV10 was typically 35 to 45% narrower than by G₀W₀ in our tests."], "structure": {"cell": {"a": 11.616, "b": 4.149, "c": 11.968, "beta": 108.87}, "sites": [["C", "2a", 0.0075, 0, 0.1994], ["C", "2a", 0.0224, 0.2658, 0.628], ["C", "2a", 0.0533, 0.8371, 0.3063], ["C", "2a", 0.1151, 0.5842, 0.8436], ["C", "2a", 0.1437, 0.357, 0.671], ["C", "2a", 0.1917, 0.5126, 0.7786], ["C", "2a", 0.2492, 0.2237, 0.236], ["C", "2a", 0.3622, 0.2435, 0.2325], ["C", "2a", 0.47, 0.3708, 0.3288], ["H", "2a", 0.0134, 0.6415, 0.4556], ["H", "2a", 0.1513, 0.7107, 0.9269], ["H", "2a", 0.1482, 0.7673, 0.3401], ["H", "2a", 0.2321, 0.2919, 0.3168], ["H", "2a", 0.2867, 0.5818, 0.8111], ["H", "2a", 0.4508, 0.7158, 0.6617], ["H", "2a", 0.4933, 0.6099, 0.3034], ["H", "2a", 0.5141, 0.0859, 0.5195], ["O", "2a", 0.4452, 0.3901, 0.4376], ["Se", "2a", 0.111, 0.1063, 0.1086], ["I", "2a", 0.4069, 0.1064, 0.0822], ["Br", "2a", 0.2452, 0.2738, 0.5771]], "relaxed_in": "r²SCAN+rVV10", "starting_structure": "a measured one from the Crystallography Open Database"}, "values": {"r²SCAN_gap_without_the_coupling_eV": 2.73, "r²SCAN_gap_with_the_coupling_eV": 2.73, "valence_top_at": "near k = (0.08, 0, −0.5)", "conduction_bottom_at": "near k = (0, 0.08, 0)", "valence_spin_splitting_meV": 4, "valence_spin_splitting_coefficient_α_eV_Å": "under 0.05", "conduction_spin_splitting_meV": 8, "conduction_spin_splitting_coefficient_α_eV_Å": 0.1}, "ground_state": {"method": "r²SCAN+rVV10", "program": "dft", "energy_above_hull_meV_per_atom": 262, "magnetic_order": "none"}, "notes_on_the_results": {"notes": ["Without the coupling, neither edge is a threefold level that lies clear of the other bands, so no split-off energy is given.", "Spins at the valence edge: the band's two branches lie 3.6 meV apart. The edge lies 0.048 Å⁻¹ from the zone-boundary point k = (0, 0, 0.5), where time reversal makes them meet, and under 1 meV higher than the band there. Near that point they have no splitting that is linear in k, or one with a coefficient under 0.05 eV Å. The fit gives about 0.048, which is too small to be resolved here.", "Spins at the conduction edge: the band's two branches lie 7.8 meV apart. The edge lies 0.126 Å⁻¹ from Γ, where time reversal makes them meet, and 1.2 meV lower than the band there. Near Γ they part by 2αk, with a linear coefficient α of 0.10 eV Å roughly along [1 0 0], under 0.05 along [0 1 0], and next to nothing at right angles to both. The edge was found in a direction in which α is under 0.05 eV Å. The spins keep mostly to one axis, along [2 0 3]. Their component along it makes up 91% of their squared length, with each direction of k weighted by its splitting squared. Rashba's pattern makes up 41% of the spins' squared length, with the same weights.", "The remaining notes are on the crystal's structure and ground state.", "Its volume ends 7% smaller than in the measured structure from which it began. The calculation leaves out thermal and zero-point expansion."]}, "run_times": {"this_property": ["r²SCAN single point (42 atoms, 18 k-points): 28 s on 4 vCPUs (Intel Xeon).", "r²SCAN single point (42 atoms, 84 k-points): 34 s on 16 vCPUs (Intel Xeon).", "r²SCAN single point with band energies, 2 runs (42 atoms, 18 k-points): 27 s (bands at 27 k-points) and 40 s (bands at 67 k-points) on 16 vCPUs (Intel Xeon).", "r²SCAN+SOC single point with band energies (42 atoms, 18 k-points, with a search for the band edges over many further k-points): 83 s on 16 vCPUs (AMD EPYC).", "Together these used 51 vCPU-minutes."]}}